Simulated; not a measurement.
{"formula": "Yb2CdSb2", "space_group": "Cmc2_1", "property": "Seebeck coefficient against doping and temperature", "of": {"carriers": "holes"}, "method": {"name": "Boltzmann equation at a constant relaxation time, on HSE06's bands with spin–orbit coupling, as our own script fitted them to its levels and r²SCAN's", "program": "The DFT code and BoltzTraP2 26.3.1", "known_error": "In our tests on five undoped semimetals at 300 K, it had the wrong sign in two, and missed the measured coefficients by 8 to 79 μV/K, while it gave another, Fe₂VAl, a false gap of about 1 eV. In later tests with the DFT code on ScAs and WSi₂, whose bands overlap by over 1 eV, it had the right signs, and missed their small coefficients by up to 7 μV/K. Our only test on a doped crystal whose bands overlap by over 0.1 eV in r²SCAN was Cu₃SbSe₄, which is really a semiconductor, and there it missed measured coefficients by up to 370 μV/K."}, "notes": ["BoltzTraP2 interpolated the bands from 471 k-points that symmetry leaves distinct, and misses further points near the edges by about 2 meV.", "Each mass is that of one parabolic band with as many holes and the same conductivity or Seebeck coefficient. Those are of the holes alone, and count the undoped crystal's own among them.", "The values without an axis are for grains of all orientations side by side.", "While one sign of carrier conducts, the coefficient depends on how the relaxation time changes with energy, and not on its length. The second set of values has scattering in proportion to the density of states, which in doped crystals missed measurements by more, nearly always falling short, and sometimes had the wrong sign. Among undoped semimetals it had the measured sign in CoSi, NbP, NbAs, TaAs and ScAs, but on r²SCAN's bands not in Fe₂VAl.", "Doping only moves the Fermi level in the static crystal's bands, which is crude at 10²¹ per cm³. Phonon drag and polarons are left out, and whether the crystal can be so doped or so heated isn't calculated.", "The remaining notes are on the crystal's structure and ground state.", "r²SCAN binds trivalent Yb too weakly, by about 0.6 eV for each Yb atom beyond its usual error, and divalent YbCl₂ by 0.4, in our tests against measurement."], "caution": "Some of these results are doubtful; see the notes after them.", "structure": {"cell": {"a": 4.615, "b": 17.19, "c": 6.99}, "sites": [["Yb", "4a", 0, 0.019, 0], ["Yb", "4a", 0, 0.1954, 0.3054], ["Cd", "4a", 0, 0.3988, 0.179], ["Sb", "4a", 0, 0.1812, 0.8014], ["Sb", "4a", 0, 0.4313, 0.7736]], "relaxed_in": "r²SCAN+rVV10", "starting_structure": "a calculated one from the Materials Project"}, "values": {"net_doping_per_cm3": [1e+18, 1e+19, 1e+20, 1e+21], "seebeck_coefficient_microvolt_per_K": {"300 K": [-14, -11, 29, 16], "600 K": [-18, -13, 38, 32], "900 K": [-25, -20, 26, 52]}, "seebeck_coefficient_with_scattering_by_density_of_states_microvolt_per_K": {"300 K": [-15, -14, 8, -32], "600 K": [-28, -26, -9, -50], "900 K": [-41, -40, -31, -51]}, "seebeck_coefficient_by_axis_microvolt_per_K": {"a": {"300 K": [-42, -40, 20, 20], "600 K": [-63, -59, 7, 40], "900 K": [-75, -72, -26, 59]}, "b": {"300 K": [16, 19, 47, 9], "600 K": [45, 50, 80, 24], "900 K": [65, 69, 94, 49]}, "c": {"300 K": [23, 23, 25, 17], "600 K": [37, 39, 45, 29], "900 K": [38, 41, 56, 43]}}, "conductivity_over_relaxation_time_1e18_per_ohm_m_s": {"300 K": [9.5, 9.3, 11, 37], "600 K": [11, 11, 12, 34], "900 K": [13, 13, 13, 27]}, "conductivity_over_relaxation_time_by_axis_1e18_per_ohm_m_s": {"a": {"300 K": [16, 15, 12, 45], "600 K": [19, 18, 15, 41], "900 K": [23, 23, 19, 33]}, "b": {"300 K": [5.2, 5.4, 8.5, 38], "600 K": [5.9, 6.1, 9.3, 34], "900 K": [7.0, 7.2, 9.5, 28]}, "c": {"300 K": [7.6, 7.8, 11, 28], "600 K": [8.0, 8.2, 11, 26], "900 K": [8.6, 8.8, 11, 21]}}, "undoped_seebeck_coefficient_microvolt_per_K": {"300 K": -15, "600 K": -19, "900 K": -25}, "undoped_seebeck_coefficient_with_scattering_by_density_of_states_microvolt_per_K": {"300 K": -15, "600 K": -28, "900 K": -41}, "undoped_seebeck_coefficient_by_axis_microvolt_per_K": {"a": {"300 K": -43, "600 K": -63, "900 K": -75}, "b": {"300 K": 16, "600 K": 44, "900 K": 64}, "c": {"300 K": 23, "600 K": 37, "900 K": 38}}, "undoped_conductivity_over_relaxation_time_1e18_per_ohm_m_s": {"300 K": 9.5, "600 K": 11, "900 K": 13}, "undoped_conductivity_over_relaxation_time_by_axis_1e18_per_ohm_m_s": {"a": {"300 K": 16, "600 K": 19, "900 K": 23}, "b": {"300 K": 5.2, "600 K": 5.9, "900 K": 7.0}, "c": {"300 K": 7.5, "600 K": 7.9, "900 K": 8.6}}, "undoped_carriers_of_each_sign_per_cm3": {"300 K": 3.7e+19, "600 K": 4.6e+19, "900 K": 6.4e+19}, "fermi_level_below_the_valence_band_top_eV": {"300 K": [0.17, 0.18, 0.28, 0.61], "600 K": [0.16, 0.17, 0.27, 0.57], "900 K": [0.15, 0.16, 0.24, 0.5]}, "conductivity_mass_in_electron_masses": {"300 K": [0.23, 0.23, 0.29, 0.76], "600 K": [0.26, 0.27, 0.32, 0.84], "900 K": [0.33, 0.34, 0.4, 1.0]}, "seebeck_mass_in_electron_masses": {"300 K": [0.22, 0.23, 0.31, 0.52], "600 K": [0.27, 0.27, 0.34, 0.53], "900 K": [0.33, 0.33, 0.38, 0.62]}, "highest_power_factor_over_relaxation_time_1e10_W_per_m_K2_s": {"300 K": 2.0, "600 K": 6.2, "900 K": 8.6}, "doping_at_that_power_factor_per_cm3": {"300 K": 3e+20, "600 K": 4e+20, "900 K": 6e+20}, "seebeck_coefficient_at_that_power_factor_microvolt_per_K": {"300 K": 31, "600 K": 53, "900 K": 62}, "overlap_of_these_bands_eV": 0.28}, "ground_state": {"method": "r²SCAN+rVV10", "program": "dft", "energy_above_hull_meV_per_atom": 16, "magnetic_order": "none"}, "notes_on_the_results": {"notes": ["The bands are r²SCAN's, corrected by a fit to HSE06's own levels at 66 k-points. Near the edges the fit misses a point that is left out of it by about 28 meV, on average.", "The bands have an overlap of 0.28 eV, against an overlap of 0.16 eV in r²SCAN with spin–orbit coupling. A narrow gap or an overlap can change much with the method, and these results with it. HSE06 places f bands only roughly, so these results would be unreliable if the narrow f bands of Yb lay near a band edge, which this calculation doesn't tell.", "Within 0.3 eV of their top, the valence bands have maxima at Γ (one valley) and at a point near k = (0, 0.1, 0) (2 valleys, in one spin–orbit branch, 0.18 eV lower). Here k is in the reciprocal axes of the conventional cell. Near the valence band's top the fit misses one of HSE06's own levels by 62 meV, so a valley there may be only the fit's, and the holes' masses and coefficients may be well off. Valleys with a barrier of under 15 meV between them count as one. Where the coupling parts the spins, a valley that is named for a point may lie beside it.", "If the real crystal has a gap, even HSE06 may leave it too narrow or closed, since the structure was relaxed without one, which can move the bonds that set it.", "The undoped crystal's own electrons and holes change the coefficient by 10 μV/K or more up to 10²⁰ per cm³ at 300 K, up to 10²⁰ at 600 K and up to 10²⁰ at 900 K, and the second set's often at heavier doping and lower temperature too. Those values, of which some even have their sign reversed, hang on the overlap, and on giving electrons and holes the same relaxation time.", "The undoped values hang on the overlap, and the coefficient above all on the assumption that electrons and holes have the same relaxation time.", "The highest power factor is sought among the dopings of 10¹⁷ to 10²¹ per cm³ that give the coefficient the carriers' own sign, and leave the Fermi level within 0.5 eV of the overlap. At 300, 600 and 900 K its coefficient is under 100 μV/K in size, so the carriers' own conduction of heat would leave a poor thermoelectric.", "The remaining notes are on the crystal's structure and ground state.", "r²SCAN puts ytterbium's filled 4f states too high, which often closes a gap. In that functional the crystal's electrons nearly fill whole bands, so the real one may well be a semiconductor.", "Spin–orbit coupling takes the ground state's density of states at the Fermi level from 0.25 to 3.37 per eV per atom. So large a change may come from a sharp peak, and is then unreliable."]}, "run_times": {"this_property": ["r²SCAN single point, 2 runs (10 atoms): 16 s (36 k-points) and 56 s (360 k-points) on 4 vCPUs.", "r²SCAN single point with band energies, 2 runs (10 atoms, 162 k-points): 61 s (bands at 152 k-points) and 79 s (bands at 492 k-points) on 16 vCPUs (Intel Xeon).", "r²SCAN single point with band energies (10 atoms, 162 k-points, bands at 20 k-points): 55 s on 4 vCPUs (Intel Xeon).", "r²SCAN+SOC single point with band energies, 15 runs (10 atoms, 200 k-points): from 30 s (bands at 4 k-points) to 2.8 min (bands at 56 k-points) on 16 vCPUs, summing to 21 min.", "Gaussian-process model of a hybrid's correction to the bands, 5 runs: 2 to 5 s each on 4 vCPUs (AMD EPYC), summing to 19 s.", "HSE06+SOC single point with band energies, 9 runs (10 atoms, 36 k-points, bands at 6 k-points, light settings): 8.2 to 23 min each on 32 vCPUs (Intel Xeon), summing to 2.2 h.", "BoltzTraP2, band interpolation and Boltzmann transport (10 atoms, 40 bands, 471 irreducible k-points): 24 s on 4 vCPUs (AMD EPYC).", "BoltzTraP2, band interpolation and search for valleys (10 atoms, 40 bands, 471 irreducible k-points): 12 s on 4 vCPUs (AMD EPYC).", "Together these used 78 vCPU-hours."]}}